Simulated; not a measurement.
{"formula": "Tb5C2Br9", "space_group": "P2_1/c", "property": "relaxed structure and formation energy", "method": {"name": "r²SCAN+rVV10", "program": "our DFT code"}, "notes": ["The hull is built from a list of measured and predicted phases of these elements, in the same method. Most of those were relaxed by a learned potential and then loosely by DFT, which in a few left the potential's cell as it was.", "A label such as Tb1 counts that element's sites, in the structure's order.", "Our list of phases has no other structure of this formula, so none was compared.", "Tb is calculated as trivalent, with its 4f electrons held in the core, so their moment and levels are left out. Its PAW file is pslibrary's, regenerated with an added f projector that was set by agreement with VASP.", "Holding 4f in the core leaves false steps in formation energy from one lanthanide to the next. The energy above the hull mostly cancels these steps. A frozen 4f shell overstates the lanthanides' contraction. In our r²SCAN tests against measured cells, insulators' volumes were typically 2% too large with Pr or Nd and 1 to 2% too small with Dy to Tm, against 0.5% too large with Y, La or Lu."], "caution": "Some of these results are doubtful; see the notes after them.", "structure": {"cell": {"a": 9.726, "b": 16.346, "c": 13.259, "beta": 120.89}, "sites": [["Tb", "4e", 0.0018, 0.0552, 0.237], ["Tb", "4e", 0.0105, 0.1642, 0.7235], ["Tb", "4e", 0.1653, 0.5443, 0.0372], ["Tb", "4e", 0.2246, 0.1855, 0.5554], ["Tb", "4e", 0.367, 0.0569, 0.8145], ["C", "4e", 0.072, 0.031, 0.6703], ["C", "4e", 0.1314, 0.0882, 0.6205], ["Br", "4e", 0.0849, 0.6965, 0.1682], ["Br", "4e", 0.0951, 0.5704, 0.6476], ["Br", "4e", 0.1054, 0.1915, 0.1419], ["Br", "4e", 0.2905, 0.6782, 0.9678], ["Br", "4e", 0.311, 0.1829, 0.9405], ["Br", "4e", 0.3142, 0.065, 0.4435], ["Br", "4e", 0.3148, 0.5594, 0.4601], ["Br", "4e", 0.479, 0.5679, 0.2398], ["Br", "4e", 0.4792, 0.6811, 0.7439]], "relaxed_in": "r²SCAN+rVV10", "before_relaxation": {"source": "a measured one from the Crystallography Open Database", "space_group": "P2_1/c", "cell": {"a": 9.756, "b": 16.425, "c": 13.304, "beta": 120.68}, "sites": [["Tb", "4e", 0.0002, 0.0558, 0.2366], ["Tb", "4e", 0.0088, 0.1636, 0.7231], ["Tb", "4e", 0.1638, 0.546, 0.039], ["Tb", "4e", 0.223, 0.1861, 0.5552], ["Tb", "4e", 0.3668, 0.0574, 0.8146], ["C", "4e", 0.0742, 0.0305, 0.6725], ["C", "4e", 0.1296, 0.0887, 0.6201], ["Br", "4e", 0.0857, 0.6964, 0.1676], ["Br", "4e", 0.0956, 0.5699, 0.6482], ["Br", "4e", 0.1031, 0.1916, 0.1427], ["Br", "4e", 0.2905, 0.6776, 0.9681], ["Br", "4e", 0.3079, 0.1833, 0.9397], ["Br", "4e", 0.312, 0.0649, 0.4437], ["Br", "4e", 0.3163, 0.5586, 0.4604], ["Br", "4e", 0.4775, 0.5672, 0.239], ["Br", "4e", 0.4812, 0.6811, 0.7444]]}}, "values": {"formation_energy_eV_per_atom": -1.838, "energy_above_hull_meV_per_atom": 0, "band_gap_eV": 0.83, "gap_is_direct": false, "least_direct_gap_eV": 0.85, "density_g_per_cm3": 5.65, "volume_Å3_per_atom": 28.26, "magnetic_order_without_4f_moments": "none", "dimensions_of_bonding": 3, "is_polar": false, "nearest_neighbours_Å": {"C–C": 1.43, "Tb–C": 2.21, "Tb–Br": 2.73}, "neighbours": {"Tb1 and Tb4": "1 C at 2.21 to 2.22 Å and 5 Br at 2.74 to 2.99 Å [TbCBr₅ octahedron, angles 80 to 97°]", "Tb2 and Tb5": "2 C at 2.46 to 2.54 Å and 5 Br at 2.73 to 3.08 Å", "Tb3": "4 C (2 at 2.53, 1 at 2.65 and 1 at 2.66 Å), 4 Br (3 at 2.87 to 2.95 and 1 at 3.35 Å) and 1 Tb at 3.19 Å", "C1 and C2": "1 C at 1.43 Å and 5 Tb at 2.21 to 2.66 Å", "Br1": "4 Tb (2 at 2.95, 1 at 3.08 and 1 at 3.35 Å)", "Br2, Br4, Br8 and Br9": "2 Tb at 2.73 to 2.88 Å (79 to 81° apart)", "Br3, Br5 and Br7": "3 Tb at 2.84 to 3.00 Å", "Br6": "3 Tb (1 at 2.86, 1 at 2.87 and 1 at 2.95 Å)"}, "lowest_mixture_of_other_formulas": [{"formula": "Tb3CBr5", "space_group": "P-1", "share_of_atoms": 0.562, "formation_energy_eV_per_atom": -1.83, "structure_is_by_analogy": true}, {"formula": "TbBr3", "space_group": "Cmcm", "share_of_atoms": 0.25, "formation_energy_eV_per_atom": -2.144, "structure_is_by_analogy": true}, {"formula": "TbCBr", "space_group": "C2/m", "share_of_atoms": 0.188, "formation_energy_eV_per_atom": -1.322, "structure_is_from": "the Materials Project"}], "energy_above_that_mixture_meV_per_atom": -25}, "measured": ["Measured at an unlisted temperature: a = 9.756 Å, b = 16.425 Å, c = 13.304 Å and β = 120.68° (Mattausch et al., Zeitschrift für Kristallographie - New Crystal Structures 217, 458, 2002; COD 8100800). The relaxed volume is 1.3% smaller. In the measured cell, the relaxed fractional coordinates put every atom within 0.05 Å of its measured place.", "Measured: volume 28.65 Å³/atom (293 K, diffraction)."], "notes_on_the_results": {"notes": ["DFT reaches this structure both by itself and after a learned potential has taken the relaxation's first steps. No distortion of lower symmetry was looked for, except any that an order of spins or orbitals brings, so the crystal may be unstable against one.", "Through its 1 to 4 C and 4 to 5 Br, each Tb shares faces with 0 to 3 Tb, edges with 4 to 6 Tb, and corners with 1 to 2 Tb.", "The formation energy is relative to hcp Tb (taken without spin, though weak 5d moments would lower that metal by about 20 meV per atom in r²SCAN with 4f frozen), graphite and solid Br₂.", "The relaxed crystal is itself among the listed phases, one from the Materials Project, and the Materials Project or the COD lists a sample in its space group.", "No moments survive from a start with parallel spins.", "The band gap is indirect, from the zone-boundary point k = (0.5, 0, 0) to the zone-boundary point k = (0, 0.5, 0.5). The least direct gap lies at a point near k = (0.21, 0.17, 0.25). Here k is in the reciprocal axes of the conventional cell.", "At its size, the gap in r²SCAN+rVV10 is typically 20 to 40% too narrow, by our tests, and can be under half the real one."], "on_the_method": {"known_error": "On compounds with a large volume per atom in our tests, it missed measured formation enthalpies by 0.06 eV per atom and volumes by 1.7% on average. Its competing phases and elements may have used any of our builds. Put on one zero, their energies agreed within 0.13 meV per atom in nine of ten, but about one magnetic run in fifty ended in another state."}}, "run_times": {"relaxation_and_ground_state": ["The learned potential PET-OMat, first guess at the structure, which DFT may not use (64 atoms): 16 s on 4 vCPUs (AMD EPYC).", "Our DFT code, r²SCAN+rVV10 single point, 5 runs (64 atoms): from 62 s to 1.9 min (both of those: 6 k-points, spin-polarised) on 16 vCPUs (Intel Xeon), summing to 7.8 min.", "Our DFT code, r²SCAN+rVV10 relaxation, 2 runs (64 atoms): 60 s (6 k-points, 5 steps) and 2.2 min (12 k-points, 7 steps) on 16 vCPUs (Intel Xeon).", "Our DFT code, r²SCAN+rVV10 single point with band energies, 2 runs (64 atoms, 20 k-points): 2.1 min (bands at 29 k-points) and 3.0 min (bands at 63 k-points) on 16 vCPUs (Intel Xeon).", "Together these used 4.3 vCPU-hours."]}}